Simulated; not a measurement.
{"formula": "SrP3", "space_group": "C2/m", "property": "point defect", "of": {"defect": "interstitial H"}, "method": {"name": "HSE06 supercell at one k-point, with the atoms held where r²SCAN left them after a search in PBEsol, and corrected for its size", "program": "VASP 6.6.1, with our DFT code for the band gap and the permittivities, and pydefect 0.10.1 for the correction", "known_error": "Hydrogen's levels were 0.09 eV from measured ones on average in eight semiconductors."}, "notes": ["Charges from +1 to −1 were calculated, in a supercell of 48 atoms whose images lie 9.9 Å apart. There, at one mean-value k-point, away from Γ, VASP relaxed 13 defect structures with PBEsol, and then, with r²SCAN, the best at each charge that the defect held. A relaxation stops, often at its first step in the second functional, once it is predicted to gain under 4 meV more in the first or 8 meV in the second, and that gain is counted. One that runs out of steps may have up to 50 meV left. The size correction (after Kumagai and Oba) uses a static permittivity of 12.3 to 17.6 by axis.", "Only its likeliest places were calculated, so a lower one may have been missed. Only the nearest neighbours are listed, so longer bonds may be left out."], "caution": "Some of these results are doubtful; see the notes after them.", "structure": {"cell": {"a": 11.533, "b": 7.442, "c": 8.612, "beta": 103.82}, "sites": [["Sr", "4i", 0.0423, 0, 0.2401], ["Sr", "4i", 0.2933, 0, 0.7234], ["P", "4i", 0.3275, 0, 0.3396], ["P", "4i", 0.4154, 0, 0.1338], ["P", "8j", 0.0976, 0.263, 0.5235], ["P", "8j", 0.1513, 0.2476, 0.987]], "relaxed_in": "r²SCAN", "starting_structure": "a calculated one from the Materials Project"}, "values": {"host_band_gap_eV": 0.97, "stable_charges": [1, -1], "further_charges_may_be_stable": true, "transition_levels": [{"charges": "+1/-1", "above_valence_band_eV": 0.91, "below_conduction_band_eV": 0.05}]}, "ground_state": {"method": "r²SCAN", "program": "our DFT code", "energy_above_hull_meV_per_atom": 0, "magnetic_order": "none"}, "notes_on_the_results": {"notes": ["VASP then ran HSE06 on two of the defect's structures and on the perfect cell, with the atoms held. Those are the states that were stable in r²SCAN or might become so, and the hybrid hasn't tested any other charge. The valence-band top is the perfect cell's highest level, moved by r²SCAN's step from its k-point to the true top, and the gap of 1.0 eV is HSE06's by our DFT code.", "As the Fermi level rises through the gap, the defect's charge goes from +1 to −1. (+1/−1) lies 0.91 eV above the valence-band top and 0.05 eV below the conduction-band bottom. It takes more than one electron at once, but there the charge 0 lies 0.03 eV higher by a hydrogen-like estimate, so near that a negative U isn't shown.", "Counting from the valence-band top, the study from r²SCAN's energies, in the same gap, has (+1/−1) at 0.89 eV.", "At a charge of +1, it has 1 P at 1.42 Å. At a charge of −1, it has 4 P at 2.22 to 2.26 Å and 2 Sr at 2.37 Å.", "The level (+1/−1) lies so near the conduction-band bottom that the charge −1 may not be stable.", "The remaining notes are on the crystal's structure and ground state.", "At its size, the gap in r²SCAN is typically 20 to 40% too narrow, by our tests, and can be under half the real one."]}, "run_times": {"this_property": ["Our DFT code, r²SCAN single point (16 atoms, 30 k-points): 11 s on 4 vCPUs (AMD EPYC).", "Our DFT code, HSE06 single point with band energies (16 atoms, 48 k-points, bands at 3 k-points): 2.3 min on 16 vCPUs (Intel Xeon).", "Our DFT code, r²SCAN single point with band energies (16 atoms, 75 k-points, bands at 4 k-points): 8 s on 4 vCPUs (AMD EPYC).", "Our DFT code, r²SCAN DFPT Γ-point phonons, permittivity and Born charges with their ground state (16 atoms, 128 k-points, further k-points of its own for the field's response): 3.6 min on 16 vCPUs (AMD EPYC).", "pydefect, finite-size charge corrections, 18 runs: 2 to 5 s each on 4 vCPUs (AMD EPYC), summing to 43 s.", "Its runs, timed or not, include those on the perfect crystal, and the semilocal search for the defect's structures."]}}